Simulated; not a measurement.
{"formula": "TaZn", "space_group": "P4/mmm", "property": "relaxed structure and formation energy", "method": {"name": "r²SCAN", "program": "dft", "known_error": "On alloys and other crystals with few anions or none in our tests, it missed measured formation enthalpies by 0.05 eV per atom and volumes by 1.5% on average. Its competing phases and elements may have used any of our builds. Put on one zero, their energies agreed within 0.13 meV per atom in nine of ten, but about one magnetic run in fifty ended in another state."}, "notes": ["A learned potential took the relaxation's first steps, and DFT finished it. No distortion of lower symmetry was looked for, except any that an order of spins or orbitals brings, so the crystal may be unstable against one.", "The values with spin–orbit coupling rest on a further run, with no atom moved. All the others leave it out.", "The hull is built from a list of measured and predicted phases of these elements, in the same method. Most of those were relaxed by a learned potential and then loosely by DFT, which in a few left the potential's cell as it was.", "In our tests the cohesive energies of 22 transition metals missed by 0.4 eV per atom on average, and a compound carries its elements' errors in proportion.", "The states at the Fermi level are averaged over about 0.1 eV.", "A label such as Ta1 counts that element's sites, in the structure's order.", "The formation energy is relative to bcc Ta and hcp Zn.", "Our list of phases has no other structure of this formula, so none was compared."], "structure": {"cell": {"a": 3.939, "c": 8.235}, "sites": [["Ta", "2e", 0, 0.5, 0.5], ["Ta", "2g", 0, 0, 0.2356], ["Zn", "2f", 0, 0.5, 0], ["Zn", "2h", 0.5, 0.5, 0.2464]], "relaxed_in": "r²SCAN", "before_relaxation": {"source": "a calculated one from the Open Quantum Materials Database", "space_group": "P4/mmm", "cell": {"a": 3.972, "c": 8.255}, "sites": [["Ta", "2e", 0, 0.5, 0.5], ["Ta", "2g", 0, 0, 0.2373], ["Zn", "2f", 0, 0.5, 0], ["Zn", "2h", 0.5, 0.5, 0.2469]]}}, "values": {"formation_energy_eV_per_atom": -0.044, "energy_above_hull_meV_per_atom": 100, "cohesive_energy_eV_per_atom": 4.76, "band_gap_eV": 0.0, "states_at_fermi_level_per_eV_per_atom": 0.6, "unenhanced_sommerfeld_coefficient_mJ_per_K2_per_mol_of_atoms": 1.42, "density_g_per_cm3": 12.81, "volume_Å3_per_atom": 15.97, "magnetic_order": "none", "formation_energy_with_spin_orbit_eV_per_atom": -0.045, "band_gap_with_spin_orbit_eV": 0.0, "states_at_fermi_level_with_spin_orbit_per_eV_per_atom": 0.57, "dimensions_of_bonding": 3, "is_polar": false, "nearest_neighbours_Å": {"Ta–Zn": 2.76, "Ta–Ta": 2.79}, "neighbours": {"Ta1": "8 Ta (4 at 2.79 and 4 at 2.94 Å) and 4 Zn at 2.87 Å [cuboctahedron]", "Ta2": "8 Zn (4 at 2.76 and 4 at 2.79 Å) and 4 Ta at 2.94 Å [cuboctahedron]", "Zn1": "4 Ta at 2.76 Å and 8 Zn (4 at 2.79 and 4 at 2.83 Å) [cuboctahedron]", "Zn2": "8 Ta (4 at 2.79 and 4 at 2.87 Å) and 4 Zn at 2.83 Å [cuboctahedron]"}, "lowest_mixture_of_other_formulas": [{"formula": "Ta6Zn7", "space_group": "R-3m", "share_of_atoms": 0.65, "formation_energy_eV_per_atom": -0.154, "structure_is_from": "the Materials Project"}, {"formula": "Ta4Zn3", "space_group": "P6/mmm", "share_of_atoms": 0.35, "formation_energy_eV_per_atom": -0.128, "structure_is_from": "Alexandria"}], "energy_above_that_mixture_meV_per_atom": 100}, "notes_on_the_results": {"notes": ["No lower state came from starting with parallel or opposed spins."]}, "run_times": {"relaxation_and_ground_state": ["The learned potential PET-MAD, first guess at the structure, which DFT may not use (8 atoms): 11 s on 4 vCPUs (AMD EPYC).", "r²SCAN single point, 11 runs: from 7 s (8 atoms, 294 k-points, light settings) to 20 s (16 atoms, 147 k-points, spin-polarised, light settings) on 4 vCPUs (AMD EPYC), summing to 2.1 min.", "r²SCAN single point, 2 runs (16 atoms, spin-polarised, light settings): 10 s (196 k-points) and 13 s (192 k-points) on 16 vCPUs (AMD EPYC).", "r²SCAN relaxation (8 atoms, 294 k-points, 5 steps): 13 s on 4 vCPUs (AMD EPYC).", "r²SCAN relaxation (8 atoms, 648 k-points, 4 steps): 9 s on 16 vCPUs (AMD EPYC).", "r²SCAN single point with band energies (8 atoms, 384 k-points, bands at 164 k-points): 13 s on 4 vCPUs (AMD EPYC).", "r²SCAN single point with density of states (8 atoms, 144 k-points, 1,152-point k-mesh for the density of states): 13 s on 4 vCPUs (AMD EPYC).", "r²SCAN+SOC single point with density of states (8 atoms, 144 k-points, 1,152-point k-mesh for the density of states): 14 s on 16 vCPUs (AMD EPYC).", "Together these used 24 vCPU-minutes."]}}